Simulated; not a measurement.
{"formula": "ScTaIr2Sb2", "space_group": "Pmn2_1", "property": "elastic stiffness", "method": {"name": "r²SCAN, from the stresses under strains of about 1% with the atoms relaxed, at 0 K", "program": "dft", "known_error": "In our tests of r²SCAN on semiconductors and insulators without moments, the bulk modulus was typically 6% from the measured one (167 crystals), and the shear modulus 4%, mostly too high (57)."}, "notes": ["The constants are the independent ones, in Voigt's notation, with x along a and y in the plane of a and b.", "The first three moduli are a polycrystal's, as Hill's means of Reuss's and Voigt's bounds, and they give the sound speeds and the Debye temperature. The hydrostatic bulk modulus is a single crystal's, in the limit of zero pressure. The minimum conductivity is Cahill's estimate of what vibrations alone would carry in the same solid fully disordered, at high temperature, and isn't the crystal's.", "An elastically stable crystal can still have unstable vibrations.", "The values leave out spin–orbit coupling.", "The remaining notes are on the crystal's structure and ground state.", "With spin–orbit coupling a gap in r²SCAN is usually too narrow, so it needn't be nearer the real one than the gap without."], "caution": "The crystal's structure or ground state is in some doubt; see the notes after the results.", "values": {"bulk_modulus_GPa": 162, "shear_modulus_GPa": 74.7, "young_modulus_GPa": 194, "poisson_ratio": 0.3, "elastically_stable": true, "elastic_constants_GPa": {"C11": 269, "C12": 104, "C13": 119, "C22": 259, "C23": 116, "C33": 255, "C44": 81.0, "C55": 79.2, "C66": 66.3}, "density_g_per_cm3": 11.6, "hydrostatic_bulk_modulus_GPa": 162, "bulk_modulus_bounds_GPa": [162, 162], "shear_modulus_bounds_GPa": [74.4, 75.0], "universal_anisotropy_index": 0.04, "bulk_over_shear_modulus": 2.17, "young_moduli_along_x_y_z_GPa": [202, 195, 180], "linear_compressibilities_along_x_y_z_per_TPa": [2.0, 2.16, 2.01], "longitudinal_sound_speed_km_per_s": 4.74, "transverse_sound_speed_km_per_s": 2.53, "mean_sound_speed_km_per_s": 2.83, "debye_temperature_K": 309, "minimum_lattice_thermal_conductivity_W_per_m_K": 0.73}, "structure": {"cell": {"a": 4.419, "b": 8.841, "c": 6.244}, "sites": [["Sc", "2a", 0, 0.1243, 0], ["Ta", "2a", 0, 0.623, 0.013], ["Ir", "2a", 0, 0.3865, 0.2726], ["Ir", "2a", 0, 0.8612, 0.2415], ["Sb", "2a", 0, 0.12, 0.4972], ["Sb", "2a", 0, 0.6315, 0.5181]], "relaxed_in": "r²SCAN", "starting_structure": "a calculated one from the Open Quantum Materials Database"}, "ground_state": {"method": "r²SCAN", "program": "dft", "energy_above_hull_meV_per_atom": 0, "magnetic_order": "none"}, "notes_on_the_results": {"notes": ["The remaining notes are on the crystal's structure and ground state.", "Without spin–orbit coupling, a narrow gap in r²SCAN of a compound of Sb, Te, Hg or Tl can be too wide as well as too narrow."]}, "run_times": {"this_property": ["r²SCAN relaxation in a fixed cell for the elastic constants, 6 runs (12 atoms, 210 k-points): from 38 s (4 steps) to 51 s (5 steps) on 16 vCPUs (AMD EPYC), summing to 4.5 min."]}}